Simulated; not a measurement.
{"formula": "Cu7Zn2Ga2", "space_group": "Imm2", "property": "optical response and colour of a metal", "method": {"name": "r²SCAN", "program": "dft", "known_error": "In our tests on 21 metals, its reflectance near 633 nm missed the measured one by 4 percentage points in the median, but by 19 to 28 in copper, TiN and AuAl₂, and in an earlier test by 38 in VN."}, "notes": ["The spectrum is that of independent particles, without local fields or spin–orbit coupling. The free electrons' damping isn't calculated, but taken as 0.1 eV. The transitions between bands are smeared by 0.1 eV, and their lifetimes, which would smooth peaks and dips, are left out.", "A reflectance is a flat surface's at normal incidence, and the colour is that of its mirror reflection in daylight. They and ε are means over polarisations. The film is free-standing and has that mean ε, and the sunlight is AM1.5G. The sphere is far smaller than the wavelength, and a value for a range is a mean over photon energy.", "r²SCAN puts the filled d bands of Cu too high, so any transitions from them begin too low, in a true metal by some tenths of an eV.", "The lowest plasmon is taken as the first energy at which ε₁ rises through zero with an ε₂ under 2, or under 5 if that zero is sharp. The strongest peak of energy loss can lie far higher. Over 8 eV ε₁ often grazes zero, so the plasmon can be many eV wide, and another zero could have counted. Its energy hasn't been tested against measurement."], "values": {"unscreened_plasma_energy_of_free_electrons_eV": 7.0, "least_unscreened_plasma_energy_over_polarisations_eV": 5.96, "polarisation_of_plasmon_and_onset": "along a", "lowest_plasmon_eV": 14.25, "interband_onset_eV": null, "reflectance_percent": {"450 nm": 52, "550 nm": 65, "633 nm": 80, "650 nm": 82}, "permittivity_at_633_nm": {"ε1": -16, "ε2": 8.3}, "interband_ε2": {"0.5 eV": 101, "0.75 eV": 53, "1 eV": 38, "1.25 eV": 25, "1.5 eV": 20, "2 eV": 7.5, "3 eV": 11, "5 eV": 6.0}, "plasmonic_quality_−ε1/ε2_at_633_nm": 1.9, "colour_CIELAB": {"L*": 85, "a*": 6, "b*": 13, "C*": 15}, "sunlight_absorbed_by_an_opaque_piece_percent": 24, "daylight_through_a_10_nm_film_percent": 38, "width_of_hyperbolic_range_eV": 0.0, "absorption_of_a_small_sphere_in_water_um2_per_um3": {"400 to 700 nm": 21, "700 to 1350 nm": 2.2}, "mean_interband_ε2_from_800_to_2500_nm": 41}, "structure": {"cell": {"a": 3.987, "b": 11.001, "c": 6.395}, "sites": [["Cu", "2a", 0, 0, 0], ["Cu", "4d", 0, 0.153, 0.2904], ["Cu", "4d", 0, 0.3506, 0.5104], ["Cu", "4d", 0, 0.3583, 0.0987], ["Zn", "2a", 0, 0, 0.5897], ["Zn", "2b", 0, 0.5, 0.7944], ["Ga", "4d", 0, 0.2031, 0.8102]], "relaxed_in": "r²SCAN", "starting_structure": "a calculated one from the Alexandria database"}, "ground_state": {"method": "r²SCAN", "program": "dft", "energy_above_hull_meV_per_atom": 70, "magnetic_order": "none"}, "notes_on_the_results": {"notes": ["The free electrons' plasma energy is 7.00 eV (7.9 along a, 6.0 along b and 7.0 along c). The plasmon is given for light polarised along a, where the crystal conducts best. That polarisation's ε₁ first rises through zero at 3.08 eV, but with an ε₂ of 9.2 that is too damped to count as a plasmon. The lowest zero that is sharp, or has little loss, is the plasmon at 14.25 eV.", "Up to 8 eV, the mean ε₂ of the transitions between bands has a local peak of 11 at 3.4 eV. For light polarised along a, the ε₂ of the transitions between bands is already over 1 at 0.3 eV, the lowest energy that is looked at, so no onset is given. A clear window, in which it stays under 1 just above the plasmon, is looked for only where the plasmon lies under 5 eV.", "At 633 nm, by axis, ε is −15 + 5.4i along a, −20 + 8.7i along b and −12 + 11i along c. Depending on the polarisation, it reflects 85% along a, 85% along b and 72% along c, a contrast of 13 points.", "The absorption of a small sphere of it in water has no strong, clear peak between 0.5 and 5 eV, but rises to 88 μm² per μm³ by 5 eV. The sphere's plasmon needs ε₁ near −3.5 and a small ε₂.", "From 3.09 eV to 3.36 eV, ε₁ is negative for one polarisation and positive for another. But to count as hyperbolic it has to be larger in size than ε₂ in both, and no such range is 0.05 eV wide. Within that stretch it comes nearest at 3.20 eV, where ε is 1.0 + 10i along a, −5.0 + 9.1i along b and −4.9 + 12i along c."]}, "run_times": {"this_property": ["r²SCAN single point with independent-particle optics (11 atoms, 480 k-points, 240-point k-mesh for the optics, 139 bands, k·p interpolation between the k-points): 4.0 min on 4 vCPUs (Intel Xeon)."]}}